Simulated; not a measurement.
{"formula": "MgCoGa", "space_group": "Imma", "property": "electric field gradients and quadrupole couplings", "method": {"name": "r²SCAN", "program": "dft", "known_error": "In our tests on 74 crystals, none a known magnet or with a U, 83 quadrupole couplings lay typically 10% from the measured ones, but small ones can be far off, and in four salts with nearly degenerate d orbitals Fe's Mössbauer splittings were mostly 1.6 to 3 times too large."}, "notes": ["The gradients are for atoms at rest. Vzz is the tensor's principal value of largest size. A coupling is the size of eQVzz/h, for the isotope's tabulated quadrupole moment Q (Stone, IAEA, INDC(NDS)-0833, 2021).", "The gradients are those of the magnetic state, whose order, uneven filling of the orbitals or slight distortion can give a site a gradient or an asymmetry that the structure's symmetry forbids. Where it makes a site's atoms differ, the largest is given. An NQR line leaves out the hyperfine field of that order, which would split it.", "The remaining notes are on the crystal's structure and ground state.", "r²SCAN can give a metal moments that are too large, or that the real one lacks, and can choose the wrong order."], "caution": "Some of these results are doubtful; see the notes after them.", "values": {"sites": {"Mg": {"Vzz_1e21_V_per_m2": 0.68, "asymmetry": 0.34, "isotope": "25Mg", "quadrupole_coupling_size_MHz": 3.28, "highest_NQR_line_MHz": 0.963}, "Co": {"Vzz_1e21_V_per_m2": 1.47, "asymmetry": 0.39, "isotope": "59Co", "quadrupole_coupling_size_MHz": 14.9, "highest_NQR_line_MHz": 3.14}, "Ga": {"Vzz_1e21_V_per_m2": -8.36, "asymmetry": 0.81, "Vzz_axis": "at 30° to its shortest bond (to Co)", "isotope": "69Ga", "quadrupole_coupling_size_MHz": 34.6, "highest_NQR_line_MHz": 19.1}}}, "structure": {"cell": {"a": 4.958, "b": 5.108, "c": 6.933}, "sites": [["Mg", "4e", 0, 0.25, 0.6158], ["Co", "4c", 0.25, 0.25, 0.25], ["Ga", "4a", 0, 0, 0]], "relaxed_in": "r²SCAN", "starting_structure": "a calculated one from the Open Quantum Materials Database"}, "ground_state": {"method": "r²SCAN", "program": "dft", "energy_above_hull_meV_per_atom": 0, "magnetic_order": "ferromagnetic"}, "notes_on_the_results": {"notes": ["By Löwdin's projections, Ga's p orbital along the axis of Vzz holds 1.07 electrons, and the two across it 1.00 each on average. These counts move charge from anions to cations, so they compare only between sites with like neighbours, and to about 0.03 electron. In our tests an imbalance of under 0.2 electron followed the gradient poorly.", "At Mg and Co, a coarser mesh of k-points may change the gradient by up to a quarter, or by 0.04 × 10²¹ V/m² where it is small.", "Where the asymmetry is near 1, Vzz's sign and axis say little."]}, "run_times": {"this_property": ["r²SCAN single point with electric field gradients, 2 runs (6 atoms, spin-polarised): 52 s (13×13×13 k-mesh) and 86 s (4,608 k-points) on 16 vCPUs (AMD EPYC).", "r²SCAN single point (6 atoms, 1,024 k-points, spin-polarised): 1.7 min on 4 vCPUs (AMD EPYC).", "Together these used 44 vCPU-minutes."]}}